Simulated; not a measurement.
{"subject": "a clean grain boundary", "material": "W (bcc)", "boundary": "Σ43 (761)[-111] symmetric tilt boundary", "method": "Plane-wave PAW DFT in our DFT code, at 0 K, without vibrations or spin–orbit coupling. The cell is a periodic bicrystal of 84 atoms, with two equivalent boundaries about 15 Å apart. r²SCAN relaxed its atoms (to 0.01 eV/Å, from a shaken start in place of the program's test for saddles) and its third vector, with the other two held at r²SCAN's bulk lattice. The boundary's energy is the bicrystal's excess over the perfect crystal, on the same k-points in the plane. The work of separation is the energy to part one boundary into two faces in the same repeat, so it has no plastic work and no larger reconstruction. The faces are as the cut leaves them, and may keep part of the boundary. r²SCAN relaxed the faces on a coarser mesh, and their energy is on the bicrystal's. The values in PBEsol and RPBE are single points on r²SCAN's structures, scaled evenly to each method's own bulk volume. The bicrystal's mesh has 76 k-points, a Gaussian smearing of 0.15 eV is extrapolated to none, and the smooth cutoff's middle is 450 eV in r²SCAN, 450 eV in PBEsol and 450 eV in RPBE. The search for lower electronic states was on for these energies.", "search": "Potentials only proposed the structures. 3,863 trials, many with annealing, varied the grains' slide and the boundary's number of atoms, in repeats of up to 2 coincidence cells. Most ran on the learned potential NEP89, and the learned potential PET-MAD ranked the best. The first two searches, which were independent, ended on the same energy. r²SCAN relaxed 4 candidates, and this is the lowest that ended soundly, or the simplest within 0.003 J/m² plus 0.7% of it. The cut is the weakest that the potential found among 63 flat and wavy ones, with the two weakest compared in r²SCAN.", "lab_check": "This sort missed its lab check, of clean boundaries in metals. The median of three of our higher-energy boundaries stood for a polycrystal. The energies were measured hot, and ours are at 0 K. Works of separation are unchecked.", "our_tests": "These are of samples from all our crystals. Of 62 boundaries searched again, about three times as long and from other seeds, 4 fell by 3 to 5% in energy and no other by over 1%. In 30, grains 1.7 times as thick changed the energy by 1.3% on average (at most 6.5%), and the excess volume by 0.03 Å (10% of its mean). Relaxing 13 again, with no symmetry and the program's own tolerances and test for saddles, left 12 within 0.5%, while one grain of the other transformed. On six, VASP's r²SCAN was within 3% of our DFT code's in the work of separation, and in the energy within 4%, or 0.003 J/m² for a twin of 0.02.", "geometry": {"relation": "The upper grain is the lower one turned by 180° about the boundary's normal.", "disorientation_deg": 15.2, "lower_grain's_directions": {"x": "[-111]", "y": "[5 -8 13]"}, "r²SCAN_lattice_constants_A": [3.169, 3.169, 3.169], "in_series": ["symmetric tilt about [-111], at 15.2° (the tilt angle, which is 0° on (110))"]}, "boundary_energy_J_m2": {"r²SCAN": 2.185, "PBEsol": 2.113, "RPBE": 1.964}, "work_of_separation_J_m2": {"r²SCAN": 5.21, "PBEsol": 5.37, "RPBE": 4.51}, "agreement": "The methods agree on the sign of the boundary's energy, and span 10% of r²SCAN's value. The methods agree on the sign of the work of separation, and span 17% of r²SCAN's value.", "r²SCAN_plain_faces": {"about": "r²SCAN relaxed the perfect crystal's slab, 14 Å thick or more and in its smallest repeat, at the flat cut on this plane that the potential found weakest. Where the grains' planes differ, it's the mean of their two slabs. The work to those faces is the work of that cleaving less the boundary's energy.", "work_of_cleaving_the_perfect_crystal_J_m2": 7.37, "work_of_separation_to_those_faces_J_m2": 5.19}, "r²SCAN_form": {"about": "A bond joins atoms within 3.83 Å. An atom is disturbed if its nearest shells, of twelve or more atoms, lie, as a root mean square, over a tenth of the shortest bond from their places in either grain. A hole's radius is the distance from its middle to the nearest nucleus. Counts are for one boundary.", "excess_volume_A3_per_A2": 0.18, "repeat_in_coincidence_cells": 1, "repeat's_area_A2": 46.6, "the_boundary's_plane_is": "a glide plane", "disturbed_atoms_per_nm2": 25.8, "net_bonds_missing_per_nm2": 0.0, "bonds_cut_in_separation_per_nm2": 60.1, "shortest_distances_A": {"bicrystal": {"W–W": 2.48}, "bulk": {"W–W": 2.74}}, "roomiest_hole's_radius_A": {"bicrystal": 2.04, "bulk": 1.77}}, "r²SCAN_sites": {"about": "The 12 most disturbed of the boundary's unlike sites, and then the bulk's.", "columns": ["element", "height_over_the_boundary_A", "in_each_repeat", "bonds", "shortest_bond_A", "mean_bond_A", "voronoi_volume_A3", "bader_charge_e"], "rows": [["W", 1.56, 2, 13, 2.48, 2.89, 15.4, -0.09], ["W", 0.47, 2, 13, 2.48, 2.9, 15.6, -0.09], ["W", 0.75, 2, 15, 2.68, 3.09, 17.9, 0.05], ["W", 2.11, 2, 15, 2.74, 3.09, 17.8, 0.06], ["W", 1.73, 2, 14, 2.74, 3.0, 17.0, -0.06], ["W", 1.69, 2, 14, 2.66, 2.91, 15.6, 0.02], ["W", 0.59, 2, 14, 2.66, 2.93, 16.0, 0.01], ["W", 2.72, 2, 14, 2.53, 2.93, 15.8, 0.02], ["W", 3.48, 2, 14, 2.56, 2.92, 15.7, 0.02], ["W", 2.99, 2, 14, 2.67, 2.94, 16.1, -0.01], ["W", 3.97, 2, 14, 2.71, 2.93, 16.0, -0.01], ["W", 3.81, 2, 14, 2.69, 2.9, 15.6, 0.01], ["W", "bulk", null, 14, 2.74, 2.93, 15.9, 0.0]]}, "r²SCAN_other_forms": [{"repeat_in_coincidence_cells": 1, "boundary_energy_J_m2": 2.208, "excess_volume_A3_per_A2": 0.23}, {"repeat_in_coincidence_cells": 1, "boundary_energy_J_m2": 2.342, "excess_volume_A3_per_A2": 0.25}], "r²SCAN_structure": {"about": "The relaxed bicrystal, in Cartesian Å. One boundary lies at z = 14.53, and the other at about 0.", "cell": [[2.744, 0.0, 0.0], [0.915, 16.967, 0.0], [0.0, 0.0, 29.059]], "atoms": ["W 1.87 11.28 0.47", "W 0.88 13.82 0.59", "W 2.64 16.31 0.75", "W 0.55 1.64 1.56", "W 2.38 4.20 1.69", "W 1.48 6.80 1.73", "W 0.71 9.41 2.11", "W 2.64 12.14 2.72", "W 1.67 14.68 2.99", "W 2.48 0.16 3.48", "W 1.54 2.74 3.81", "W 0.63 5.32 3.97", "W 2.50 7.88 4.19", "W 1.63 10.44 4.60", "W 0.72 13.05 5.07", "W 2.52 15.58 5.48", "W 0.67 1.17 5.85", "W 2.50 3.75 6.11", "W 1.59 6.33 6.32", "W 0.69 8.88 6.63", "W 2.52 11.44 7.04", "W 1.60 14.01 7.49", "W 3.42 16.57 7.90", "W 1.61 2.16 8.21", "W 0.70 4.73 8.42", "W 2.53 7.31 8.68", "W 1.59 9.87 9.05", "W 3.39 12.40 9.46", "W 2.49 15.01 9.93", "W 0.70 0.60 10.34", "W 2.57 3.16 10.56", "W 1.66 5.74 10.72", "W 0.72 8.33 11.05", "W 2.44 10.77 11.54", "W 1.47 13.31 11.81", "W 3.41 16.04 12.42", "W 1.72 1.69 12.80", "W 0.82 4.28 12.84", "W 2.65 6.84 12.97", "W 1.48 9.14 13.78", "W 3.23 11.63 13.94", "W 2.25 14.17 14.06", "W 1.79 5.69 15.00", "W 2.78 3.15 15.12", "W 1.02 0.66 15.28", "W 3.10 15.32 16.09", "W 1.28 12.76 16.22", "W 2.18 10.17 16.26", "W 2.95 7.56 16.64", "W 1.02 4.82 17.25", "W 1.99 2.29 17.52", "W 1.18 16.81 18.01", "W 2.12 14.23 18.34", "W 3.03 11.64 18.50", "W 1.16 9.09 18.72", "W 2.03 6.53 19.13", "W 2.93 3.91 19.60", "W 1.14 1.38 20.01", "W 2.99 15.79 20.38", "W 1.16 13.21 20.64", "W 2.07 10.64 20.85", "W 2.97 8.09 21.16", "W 1.14 5.52 21.57", "W 2.06 2.96 22.02", "W 0.24 0.40 22.43", "W 2.05 14.81 22.74", "W 2.96 12.24 22.95", "W 1.13 9.66 23.21", "W 2.07 7.10 23.58", "W 0.27 4.57 23.99", "W 1.17 1.96 24.46", "W 2.96 16.36 24.87", "W 1.09 13.81 25.09", "W 2.00 11.22 25.25", "W 2.94 8.64 25.58", "W 1.22 6.20 26.07", "W 2.19 3.66 26.34", "W 0.25 0.92 26.95", "W 1.94 15.28 27.33", "W 2.84 12.69 27.37", "W 1.01 10.13 27.50", "W 2.18 7.82 28.31", "W 0.43 5.33 28.47", "W 1.41 2.79 28.59"]}, "run_times": ["search for the boundary's low forms, on the learned potential NEP89 (in LAMMPS) and the learned potential PET-MAD, 2 runs: 836 to 925 s each on 16 vCPUs (AMD EPYC).", "r²SCAN relaxation of the bulk, in our DFT code (1 atoms): 18 s on 16 vCPUs (AMD EPYC).", "r²SCAN relaxation of one form of the boundary, with single points of it and of the perfect crystal, in our DFT code, 4 runs (78 to 86 atoms): 522 to 1,008 s each on 16 vCPUs (AMD EPYC 9755, Intel Xeon).", "r²SCAN single points of the bicrystal and the perfect crystal, in our DFT code, 3 runs (78 to 86 atoms): 1,506 to 4,272 s each on 16 vCPUs (AMD EPYC 9755, Intel Xeon).", "search for the weakest cut, on the learned potential PET-MAD (84 atoms): 59 s on 16 vCPUs (AMD EPYC).", "r²SCAN relaxation and single point of the cleaved cell, in our DFT code, 3 runs (41 to 84 atoms): 308 to 3,007 s each on 16 vCPUs (AMD EPYC, Intel Xeon).", "PBEsol relaxation of the bulk, in our DFT code (1 atoms): 13 s on 16 vCPUs (AMD EPYC).", "PBEsol single points of the bicrystal and the perfect crystal, in our DFT code (43 atoms): 938 s on 16 vCPUs (Intel Xeon).", "PBEsol single point of the cleaved cell, in our DFT code, in which at least one calculation stopped for want of memory: 1,143 s on 16 vCPUs (AMD EPYC).", "PBEsol single point of the cleaved cell, in our DFT code (84 atoms): 1,013 s on 32 vCPUs (AMD EPYC 9755).", "RPBE relaxation of the bulk, in our DFT code (1 atoms): 14 s on 16 vCPUs (AMD EPYC).", "RPBE single points of the bicrystal and the perfect crystal, in our DFT code (43 atoms): 586 s on 16 vCPUs (AMD EPYC).", "RPBE single point of the cleaved cell, in our DFT code (84 atoms): 3,162 s on 16 vCPUs (Intel Xeon).", "search for the perfect crystal's weakest flat cut, on the learned potential PET-MAD (41 atoms): 30 s on 8 vCPUs (AMD EPYC)."]}